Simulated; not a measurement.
{"formula": "K", "space_group": "Im-3m", "property": "relaxed structure and ground state", "method": {"name": "revPBE", "program": "dft", "in_general": "The crystal is relaxed with density functional theory in a plane-wave PAW code, using revPBE, a GGA functional, with spin. DFT starts from a learned potential's guess (PET-MAD or PET-OMat) where that lies near the starting structure, and from the starting structure too where the guess goes far. A few collinear magnetic orders are tried wherever a moment survives, and the relaxation keeps the starting symmetry unless such an order lowers it. All this is at 0 K, for perfectly ordered crystals, without zero-point energy, spin–orbit coupling, a Hubbard U or long-range dispersion forces."}, "values": {"volume_Å3_per_atom": 79.57, "density_g_per_cm3": 0.82, "formation_energy_eV_per_atom": 0.0, "band_gap_eV": 0.0, "magnetic_order": "none"}, "structure": {"cell": {"a": 5.419}, "sites": [["K", "2a", 0, 0, 0]], "relaxed_in": "revPBE", "starting_structure": "a measured one from the Crystallography Open Database", "before_relaxation": {"space_group": "Im-3m", "cell": {"a": 5.247}, "sites": [["K", "2a", 0, 0, 0]]}}, "measured": ["Measured at 78 K: a = 5.247 Å (Barrett, Acta Crystallographica, 1956; COD 9011007). The relaxed volume is 10.2% larger."], "notes_on_the_results": {"notes": ["Relaxed K: space group Im-3m, 1 atom in the primitive cell, 79.57 Å³ per atom, 0.82 g/cm³", "Neighbours: K has 8 K at 4.69 Å [cube].", "Formation energy: 0.000 eV per atom, from bcc K (space group Im-3m).", "Magnetism: no moments survive from a start with parallel spins. The first, coarse run had moments, which died in the relaxation.", "Band gap (revPBE): none, so it is a metal. The density of states at the Fermi level, averaged over about 0.1 eV, is 0.79 per eV per atom."]}, "run_times": {"this_calculation": ["revPBE single point (1 atom, 5×5×5 k-mesh, spin-polarised): 3 s on 4 vCPUs (AMD EPYC).", "revPBE relaxation, 3 runs (1 atom): from 3 s (14×14×14 k-mesh, 2 steps) to 5 s (11×11×11 k-mesh, spin-polarised, 6 steps) on 4 vCPUs (AMD EPYC), summing to 12 s.", "revPBE single point with band energies (1 atom, 9×9×9 k-mesh, bands at 107 k-points): 3 s on 4 vCPUs (AMD EPYC).", "Together these used 72 vCPU-seconds."]}}